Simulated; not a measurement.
{"guest": "H", "face": "Ru(10-15)", "about": "H in place of Ru, from the face inwards. That bears on whether it gathers at the face of a growing film of Ru, or is buried in it. The face was cut from the crystal with a = 2.71, c = 4.28 Å. It has narrow (0001) terraces, between steps of both close-packed sorts.", "method": "Plane-wave PAW DFT in VASP 6.6.1, with its usual datasets at 450 eV. rev-vdW-DF2 made the structures, from the proposals of the learned potential PET-MAD. RPBE, BEEF-vdW and r²SCAN+rVV10 are single points on those, with all lengths scaled to each one's own lattice. The face is an ideal one, in a small cell with no other defect, and energies are electronic unless they say otherwise. The slab is Ru78, 9.6 Å thick with its lowest 21 atoms held, in a cell of 1.01 nm² by 23.3 Å. Its k-mesh is 2×3 shifted for structures and 3×4 shifted for energies, which are extrapolated from a Gaussian smearing of 0.2 eV, and have a dipole correction. The slab's runs have no spin, and each state was tested for a magnet from one start in rev-vdW-DF2. Against rev-vdW-DF2's, lengths are +0.9% in RPBE, +0.8% in BEEF-vdW, -0.3% in r²SCAN+rVV10. The guest is counted from ½ H2, in the gas, and the atom that it replaces from solid Ru.", "search": "One Ru atom was replaced in each of 4 of its planes. At each site, PET-MAD relaxed 32 starts up to 1.5 Å off the site, and DFT the lowest one or two that stayed within 2.4 Å of it and left the other atoms on theirs. Any structure in which whole planes of the film had slid was set aside, even if lower, since these values are for the unfaulted film. The guest may be lower between the atoms, on top of the face, or where a neighbour has filled the site, none of which is sought here, and nor is any barrier.", "known_errors": ["Our check against measurements, mostly quoted ones, had only lone atoms in pure metals, with no halogen and only two on a lattice site. It added the interstitials' zero-point energies. For the deepest H's energy against the enthalpy of solution in the bulk, in 14 cases (H), rev-vdW-DF2 was off by a mean 0.11 eV (24% of their mean size), and by 21% in the changes between them, which met our mark. The first figure is 42% in RPBE, 52% in BEEF-vdW and 23% in r²SCAN+rVV10. For the face's state against the deepest, beside the enthalpy of segregation, in 15 cases (C, S, Si and H), rev-vdW-DF2 was off by a mean 0.29 eV (23% of their mean size), and by 56% in the changes between them, which missed our mark. The first figure is 25% in RPBE, 25% in BEEF-vdW and 30% in r²SCAN+rVV10. Those on a lattice site were off by 0.70 eV (50%) and 0.75 eV (79%), against measurements that we had marked beforehand as weak.", "In random samples, the differences between a case's states and tops moved by a mean 0.01 eV (1% of their mean size) and at most 0.10 eV, in 174 cases, with two more k-points each way in rev-vdW-DF2. Lone atoms' formation energies then moved by a mean 0.01 eV (1% of their mean size) and at most 0.14 eV, in 171 cases. The Bader charges' grid wasn't tested.", "Our DFT code, a second code with its own datasets, differed on the energies between states and tops by a mean 0.02 eV (1% of their mean size) and at most 0.14 eV, in 122 cases, and in r²SCAN+rVV10 by a mean 0.02 eV (1% of their mean size) and at most 0.15 eV, in 122 cases. It didn't repeat the formation energies.", "On lattice sites, a larger slab moved those differences in rev-vdW-DF2 by a mean 0.11 eV (13% of their mean size) and at most 0.53 eV, in 18 cases, and the formation energies by a mean 0.09 eV (5% of their mean size) and at most 0.59 eV, in 20 cases.", "Between the atoms, a larger slab moved those differences in rev-vdW-DF2 by a mean 0.08 eV (4% of their mean size) and at most 0.37 eV, in 9 cases, and the formation energies by a mean 0.05 eV (4% of their mean size) and at most 0.20 eV, in 9 cases.", "With three times the starts, on the same potential, 1 of 119 states and 1 of 15 tops were new or over 0.05 eV lower."], "sites": [{"site_under_the_outermost_atoms_Å": 0.0, "the_guest_lies": "at the side of the vacancy, whose own cost these energies include", "formation_energy_eV": {"rev-vdW-DF2": 0.05, "RPBE": 0.15, "BEEF-vdW": 0.17, "r²SCAN+rVV10": -0.01, "range": "0.18 eV, of values near zero", "signs": "too near zero to tell"}, "energy_over_that_at_3.9_Å_eV": {"rev-vdW-DF2": -2.51, "RPBE": -2.31, "BEEF-vdW": -2.46, "r²SCAN+rVV10": -2.55, "range": "0.24 eV, 10% of their mean size", "signs": "agree"}, "in_rev-vdW-DF2": {"move_off_the_site_Å": 1.83, "height_over_the_clean_face's_outermost_atoms_Å": 0.67, "nearest_neighbours_Å": {"Ru": [1.81, 1.83]}, "bader_charge_e": -0.25, "largest_move_of_a_film_atom_Å": 0.09, "it_and_its_neighbours_Å": "H 0.00 0.00 0.67; Ru -1.09 1.27 -0.02; Ru 1.18 0.10 -0.74"}}, {"site_under_the_outermost_atoms_Å": 0.8, "the_guest_lies": "at the side of the vacancy, whose own cost these energies include", "formation_energy_eV": {"rev-vdW-DF2": 1.07, "RPBE": 1.09, "BEEF-vdW": 1.12, "r²SCAN+rVV10": 1.05, "range": "0.07 eV, 6% of their mean size", "signs": "agree"}, "energy_over_that_at_3.9_Å_eV": {"rev-vdW-DF2": -1.49, "RPBE": -1.36, "BEEF-vdW": -1.51, "r²SCAN+rVV10": -1.48, "range": "0.15 eV, 10% of their mean size", "signs": "agree"}, "in_rev-vdW-DF2": {"move_off_the_site_Å": 1.86, "height_over_the_clean_face's_outermost_atoms_Å": -0.14, "nearest_neighbours_Å": {"Ru": [1.8, 1.82]}, "bader_charge_e": -0.23, "largest_move_of_a_film_atom_Å": 0.08, "it_and_its_neighbours_Å": "H 0.00 0.00 -0.14; Ru 1.18 0.10 -1.49; Ru -1.21 1.22 -0.74"}}, {"site_under_the_outermost_atoms_Å": 2.3, "the_guest_lies": "at the side of the vacancy, whose own cost these energies include", "formation_energy_eV": {"rev-vdW-DF2": 1.99, "RPBE": 1.96, "BEEF-vdW": 2.09, "r²SCAN+rVV10": 1.93, "range": "0.16 eV, 8% of their mean size", "signs": "agree"}, "energy_over_that_at_3.9_Å_eV": {"rev-vdW-DF2": -0.57, "RPBE": -0.5, "BEEF-vdW": -0.54, "r²SCAN+rVV10": -0.61, "range": "0.11 eV, 20% of their mean size", "signs": "agree"}, "in_rev-vdW-DF2": {"move_off_the_site_Å": 1.15, "height_over_the_clean_face's_outermost_atoms_Å": -3.39, "nearest_neighbours_Å": {"Ru": [1.86, 1.86, 1.86]}, "bader_charge_e": -0.14, "largest_move_of_a_film_atom_Å": 0.18, "it_and_its_neighbours_Å": "H 0.00 0.00 -3.39; Ru 1.10 0.12 -4.88; Ru -1.24 1.23 -4.02; Ru -0.95 -1.47 -4.02"}}, {"site_under_the_outermost_atoms_Å": 3.9, "the_guest_lies": "at the side of the vacancy, whose own cost these energies include", "formation_energy_eV": {"rev-vdW-DF2": 2.56, "RPBE": 2.46, "BEEF-vdW": 2.63, "r²SCAN+rVV10": 2.54, "range": "0.17 eV, 7% of their mean size", "signs": "agree"}, "in_rev-vdW-DF2": {"move_off_the_site_Å": 1.38, "height_over_the_clean_face's_outermost_atoms_Å": -4.77, "nearest_neighbours_Å": {"Ru": [1.94, 1.97, 1.97, 2.01]}, "bader_charge_e": -0.13, "largest_move_of_a_film_atom_Å": 0.04, "it_and_its_neighbours_Å": "H 0.00 0.00 -4.77; Ru 1.94 -0.13 -4.69; Ru -0.11 -1.75 -3.88; Ru -1.71 -0.51 -5.63; Ru 0.30 1.06 -6.46"}}], "doubts": ["Some of these results are doubtful; see the notes after them."], "notes_on_the_results": {"doubts": ["The state at 0.8 Å isn't the lowest that was found. A structure with the guest over 2.4 Å from the site lies 0.06 eV lower, in rev-vdW-DF2 on the structures' mesh, and such structures weren't sought for themselves.", "The state at 2.3 Å isn't the lowest that was found. A structure with the guest over 2.4 Å from the site lies 0.27 eV lower, in rev-vdW-DF2 on the structures' mesh, and such structures weren't sought for themselves."]}, "run_times": ["rev-vdW-DF2 single points on a crystal at several volumes in VASP (2 atoms): 370 s on 16 vCPUs (AMD EPYC).", "RPBE single points on a crystal at several volumes in VASP (2 atoms): 45 s on 16 vCPUs (AMD EPYC).", "BEEF-vdW single points on a crystal at several volumes in VASP (2 atoms): 384 s on 16 vCPUs (AMD EPYC).", "r²SCAN+rVV10 single points on a crystal at several volumes in VASP (2 atoms): 132 s on 16 vCPUs (AMD EPYC).", "a search with the learned potential PET-MAD, 5 runs (78 atoms): 61 to 84 s each on 16 vCPUs (AMD EPYC, Intel Xeon).", "rev-vdW-DF2 relaxation of a slab in VASP, with the learned potential PET-MAD choosing the steps, 12 runs (78 atoms): 1,027 to 2,507 s each on 16 vCPUs (AMD EPYC, Intel Xeon).", "rev-vdW-DF2 single point on a slab in VASP, with Bader's charges by critic2, 9 runs (78 atoms): 1,188 to 2,089 s each on 16 vCPUs (AMD EPYC, Intel Xeon).", "RPBE, BEEF-vdW and r²SCAN+rVV10 single points on a slab in VASP, 5 runs (78 atoms): 6,127 to 10,132 s each on 16 vCPUs (AMD EPYC, Intel Xeon).", "rev-vdW-DF2 test for spin in VASP, 5 runs (78 atoms): 2,540 to 6,918 s each on 16 vCPUs (AMD EPYC, Intel Xeon).", "rev-vdW-DF2 relaxation of a molecule, and its single points in four functionals, in VASP (2 atoms): 132 s on 16 vCPUs (AMD EPYC)."]}